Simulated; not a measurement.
{"formula": "CaAl12O19", "space_group": "P6_3mc", "property": "lattice thermal conductivity", "of": {"temperature_K": 300}, "method": {"name": "the phonons' Boltzmann equation with three-phonon, four-phonon and isotope scattering, and wave-like tunnelling between branches, on forces from r²SCAN", "program": "The DFT code, phono3py 4.13 and FourPhonon 1.3, with our own scripts for the force constants", "known_error": "In our test of r²SCAN near 300 K on 44 crystals that are bonded in three dimensions, it lay typically 13% above single crystals' measured values and 50% above polycrystals', and one in ten was off by a factor of 2."}, "notes": ["The crystal is taken as perfectly ordered, and any mixing of its elements on one kind of site, as in a solid solution, would usually lower the conductivity, and greatly if their masses differ widely.", "The conductivity is a mean over directions, for the perfect lattice as it is at 0 K, whether or not that survives to this temperature.", "The force constants were fitted to the forces in 24 randomly displaced supercells, with Born charges found by perturbation theory with r²SCAN.", "The strongest bonds set the cubic forces' share, which says little of a loosely held atom.", "The carriers' medians are weighted by the heat that each mode carries, and that of the free path needn't be the product of the other two. These medians follow whichever modes still carry the heat, so more scattering can raise them.", "Branches are counted from the lowest at each wavevector.", "The phonons' mesh has 75 wavevectors, and a listed mode's share of the heat is that of all its equivalent wavevectors together. The modes nearest Γ also stand for the longer waves that the mesh misses, so their shares, and those of the lowest frequencies, depend on the mesh.", "Tunnelling between branches is in the conductivity, and is left out of the shares of the heat and of the medians.", "An element's sites are numbered in the order in which the structure lists them.", "Wavevectors q are in the reciprocal axes of the conventional cell.", "The remaining notes are on the crystal's structure and ground state.", "The gap in r²SCAN is typically 20 to 30% too narrow, by our tests."], "values": {"conductivity_W_per_m_K": 3.2, "conductivity_by_axis_W_per_m_K": {"a": 3.6, "b": 3.6, "c": 2.3}, "isotopically_pure_conductivity_W_per_m_K": 3.2, "conductivity_in_100_nm_grains_W_per_m_K": 3.1, "conductivity_by_axis_within_one_100_nm_grain_W_per_m_K": {"a": 3.5, "b": 3.5, "c": 2.2}, "frequency_below_which_heat_is_carried_in_100_nm_grains_cm-1": {"50%": 234, "90%": 490}, "percent_of_heat_by_the_lowest_three_branches_in_100_nm_grains": 10, "lattice_thermal_diffusivity_mm2_per_s": 1.1, "isochoric_heat_capacity_MJ_per_m3_K": 2.93, "heat_carriers": {"median_free_path_nm": 2.7, "median_speed_km_per_s": 2.7, "median_lifetime_ps": 1.1, "percent_of_heat_capacity_that_carries_half_the_heat": 5.2}, "frequency_below_which_heat_is_carried_cm-1": {"50%": 219, "90%": 485}, "percent_of_heat_by_frequency_cm-1": {"0 to 100": 18, "100 to 200": 28, "200 to 300": 21, "300 to 400": 16, "400 to 500": 8, "500 to 600": 5, "over 600": 4}, "percent_of_heat_by_branch": {"1": 3, "2": 5, "3": 2, "4": 2, "5": 5, "6": 3, "7 to 192": 79}, "modes_that_carry_the_most_heat": [{"branch": 14, "at": "q = (1/5, 0, 1/3)", "equivalent_wavevectors": 12, "frequency_cm-1": 153, "speed_km_per_s": 6.9, "lifetime_ps": 0.5, "percent_of_heat": 3.0}, {"branch": 2, "at": "q = (1/5, 0, 0)", "equivalent_wavevectors": 6, "frequency_cm-1": 73, "speed_km_per_s": 4.6, "lifetime_ps": 1.8, "percent_of_heat": 2.8}, {"branch": 5, "at": "q = (1/5, 0, 1/3)", "equivalent_wavevectors": 12, "frequency_cm-1": 98, "speed_km_per_s": 3.1, "lifetime_ps": 2.2, "percent_of_heat": 2.6}, {"branch": 6, "at": "q = (1/5, 0, 1/3)", "equivalent_wavevectors": 12, "frequency_cm-1": 103, "speed_km_per_s": 3.8, "lifetime_ps": 2.7, "percent_of_heat": 2.6}, {"branch": 2, "at": "q = (0, 0, 1/3)", "equivalent_wavevectors": 2, "frequency_cm-1": 27, "speed_km_per_s": 5.2, "lifetime_ps": 12, "percent_of_heat": 2.0}, {"branch": 1, "at": "q = (0, 0, 1/3)", "equivalent_wavevectors": 2, "frequency_cm-1": 27, "speed_km_per_s": 5.2, "lifetime_ps": 12, "percent_of_heat": 2.0}, {"branch": 11, "at": "q = (1/5, 0, 1/3)", "equivalent_wavevectors": 12, "frequency_cm-1": 137, "speed_km_per_s": 3.7, "lifetime_ps": 2.2, "percent_of_heat": 2.0}, {"branch": 5, "at": "q = (0, 0, 1/3)", "equivalent_wavevectors": 2, "frequency_cm-1": 52, "speed_km_per_s": 4.6, "lifetime_ps": 8.3, "percent_of_heat": 2.0}], "heat_capacity_weighted_anharmonic_linewidth_percent_of_frequency": 2.8, "cubic_forces_at_classical_thermal_displacements_percent_of_harmonic": 12, "four_phonon_percent_of_heat_carrying_phonons_scattering": 10, "tunnelling_percent_of_conductivity": 41}, "structure": {"cell": {"a": 5.557, "c": 21.905}, "sites": [["Ca", "2b", "1/3", "2/3", 0.0007], ["Al", "2a", 0, 0, 0.0143], ["Al", "2a", 0, 0, 0.2553], ["Al", "2b", "1/3", "2/3", 0.2832], ["Al", "2b", "1/3", "2/3", 0.4466], ["Al", "2b", "1/3", "2/3", 0.5644], ["Al", "2b", "1/3", "2/3", 0.7271], ["Al", "6c", 0.1677, 0.8323, 0.8645], ["Al", "6c", 0.1693, 0.8307, 0.1463], ["O", "2a", 0, 0, 0.1048], ["O", "2a", 0, 0, 0.4027], ["O", "2b", "1/3", "2/3", 0.2005], ["O", "2b", "1/3", "2/3", 0.8097], ["O", "6c", 0.1547, 0.8453, 0.7026], ["O", "6c", 0.1556, 0.8444, 0.3067], ["O", "6c", 0.1811, 0.8189, 0.5059], ["O", "6c", 0.4965, 0.5035, 0.9047], ["O", "6c", 0.497, 0.503, 0.1064]], "relaxed_in": "r²SCAN", "starting_structure": "a calculated one from the Alexandria database"}, "ground_state": {"method": "r²SCAN", "program": "dft", "energy_above_hull_meV_per_atom": 2, "magnetic_order": "none"}, "notes_on_the_results": {"notes": ["The conductivity would be 11% higher without four-phonon scattering, and unchanged in the relaxation-time approximation.", "The grains' walls are taken to scatter every phonon. The conductivity in grains includes 1.3 W/(m K) of tunnelling, which was calculated again with the walls' scattering added to the modes' widths. The values by axis within one grain include tunnelling.", "Tunnelling isn't calculated again for the mean values without four-phonon scattering and with one isotope of each element, but is held at 1.3 W/(m K).", "By the fitted force constants, the lowest optical mode at Γ is 69 cm⁻¹, moving the atoms mostly perpendicular to c, with 45% of its kinetic energy on Al (14% on Al7 and 11% on Al8), 44% on O and 11% on Ca; and the lowest mode of the waves that double the cell, at A, is 40 cm⁻¹, moving the atoms mostly perpendicular to c, with 48% of its kinetic energy on Al (12% on Al7 and 12% on Al8) and 45% on O. Under 40 cm⁻¹ the fit can be off by tens of cm⁻¹, and can hide a weak instability. A mode can be low because its atoms are heavy, so these shares needn't show which atom is held most loosely.", "A separate calculation of its harmonic spectrum, by frozen waves, found no imaginary mode at its own wavevectors."]}, "run_times": {"this_property": ["Drawing of randomly displaced supercells: 6 s on 4 vCPUs (AMD EPYC).", "r²SCAN single point, 28 runs: from 18 s (192 atoms, 4 k-points) to 59 s (320 atoms, 4 k-points) on 16 vCPUs (AMD EPYC), summing to 16 min.", "r²SCAN DFPT permittivity and Born charges with their ground state (64 atoms, 32 k-points, further k-points of its own for the field's response): 37 s on 16 vCPUs (AMD EPYC).", "phono3py and FourPhonon, phonon Boltzmann transport with three-phonon scattering and randomly sampled four-phonon processes, after a fit of force constants to given forces (64 atoms, 75 three-phonon q-points): 21 min on 16 vCPUs (AMD EPYC).", "Together these used 10 vCPU-hours."]}}